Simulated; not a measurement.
{"formula": "CsSrMnI6", "space_group": "P1", "property": "magnetic ground state among collinear orders", "method": {"name": "r²SCAN+U+rVV10 (U = 1.7 eV on Mn)", "program": "dft", "known_error": "On oxides and halides with a U in our tests, it told rightly whether a magnet has a net moment or is an antiferromagnet in 158 of 184, missed measured ordered moments by 0.3 μB on average, and gave an order to 10 of 11 that really have none. Its competing phases and elements may have used any of our builds. Put on one zero, their energies agreed within 0.13 meV per atom in nine of ten, but about one magnetic run in fifty ended in another state."}, "notes": ["The moments are spins alone, and a site's is that within a sphere whose radius is about 0.4 of its atom's shortest bond.", "A label such as Mn1 counts that element's sites, in the structure's order.", "The values with spin–orbit coupling rest on a further run, with no atom moved and the spins started along c. All the others leave it out.", "In our tests on five chlorides and bromides, the gap in r²SCAN with a U was up to 1.5 eV too narrow."], "caution": "Some of these results are doubtful; see the notes after them.", "values": {"magnetic_order": "ferrimagnetic", "kind_of_order_is_decided_in_this_method": false, "net_moment_μB_per_formula_unit": 0.0, "site_moments_μB": {"Mn1": 4.55, "Mn2": -4.5}, "with_spin_orbit": {"sizes_of_spin_moments_μB": {"Mn": 4.52}}, "without_it_on_the_same_k_points": {"sizes_of_spin_moments_μB": {"Mn": 4.52}}, "list_of_orders_from_another_structure_or_filling": [{"order": "parallel spins", "energy_meV_per_magnetic_atom": 0}, {"order": "spins opposed in half of the Mn–Mn pairs at 7.64 Å and 1/3 at 8.07 Å", "energy_meV_per_magnetic_atom": 11.1}, {"order": "spins opposed in none of the Mn–Mn pairs at 7.64 Å and 2/3 at 8.07 Å", "energy_meV_per_magnetic_atom": 13.8}, {"order": "spins opposed in all of the Mn–Mn pairs at 7.64 Å and none at 8.07 Å", "energy_meV_per_magnetic_atom": 15.2}, {"order": "the ground state's order (spins opposed in all of the Mn–Mn pairs at 7.64 Å and 2/3 at 8.07 Å)", "energy_meV_per_magnetic_atom": 16.8}]}, "structure": {"cell": {"a": 8.208, "b": 10.443, "c": 10.484, "alpha": 103.19, "beta": 107.88, "gamma": 102.35}, "sites": [["Cs", "1a", 0, 0, 0], ["Cs", "1a", 0.1024, 0.4967, 0.5715], ["Sr", "1a", 0.6309, 0.4159, 0.0142], ["Sr", "1a", 0.6402, 0.8115, 0.3802], ["Mn", "1a", 0.1748, 0.56, 0.048], ["Mn", "1a", 0.3817, 0.9901, 0.7322], ["I", "1a", 0.0295, 0.3873, 0.179], ["I", "1a", 0.0309, 0.8521, 0.6408], ["I", "1a", 0.1837, 0.3089, 0.8549], ["I", "1a", 0.2164, 0.8063, 0.2659], ["I", "1a", 0.455, 0.2198, 0.6421], ["I", "1a", 0.503, 0.7001, 0.0275], ["I", "1a", 0.5214, 0.0912, 0.0176], ["I", "1a", 0.5474, 0.8014, 0.6659], ["I", "1a", 0.6106, 0.4893, 0.3297], ["I", "1a", 0.7003, 0.1569, 0.498], ["I", "1a", 0.8726, 0.5788, 0.854], ["I", "1a", 0.9394, 0.0734, 0.3604]], "relaxed_in": "r²SCAN+U+rVV10 (U = 1.7 eV on Mn)", "starting_structure": "a calculated one from the Alexandria database"}, "ground_state": {"method": "r²SCAN+U+rVV10", "program": "dft", "energy_above_hull_meV_per_atom": 55}, "notes_on_the_results": {"notes": ["By their coarse meshes of k-points, the list's energies can be several meV off.", "The runs in the list of orders had another structure, spin state or filling of the orbitals than the ground state, so their energies don't measure the coupling of its spins.", "The crystal's relaxation began in space group P312 with 9 atoms in the primitive cell, and didn't keep that symmetry.", "The magnetic order is undecided, since the orders that were compared may have ended in different structures or states. The values are for the one that ends lowest. Its opposed Mn moments are equal, as in an antiferromagnet, and it counts as ferrimagnetic only because no symmetry relates their sites. Spins are opposed in all of the Mn1–Mn2 pairs at 6.40 Å and in all at 6.93 Å.", "This is the lowest state found from 16 collinear starts. The list's distances and energies, per Mn, are from rougher runs with fewer k-points, on the structure to which parallel spins first relaxed. With the two compared states relaxed and with the full k-points, this state lies 2.0 meV per Mn below parallel spins.", "This order ends lower than in the list, after a relaxation that strains the crystal by up to 21.7% and shifts atoms by up to 2.53 Å.", "Parallel spins gain 937 meV per Mn on leaving the crystal's symmetry, under which the electrons share a degenerate level's orbitals equally. That comes from filling some of those orbitals rather than others, together with the distortion, and mostly from the filling if the atoms hardly move. The comparison of the orders allows for it.", "Its opposed moments are nearly equal and cancel, but no symmetry relates their sites, so its two spins' bands differ."]}}